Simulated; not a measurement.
{"formula": "Sm2SCl4", "space_group": "C2/c", "property": "surface energy and band edges", "of": {"face": "(3 1 1)", "termination": "2 Cl, with SCl at 0.34 Å beneath it as cut"}, "method": {"name": "r²SCAN on a slab, with HSE06 for the band edges that are marked so", "program": "our DFT code", "known_error": "In our tests on ten faces, ionisation energies were on average 0.4 eV off in HSE06 and 0.8 in r²SCAN, and up to 1.1 and 1.7 too low (MgO), and seven faces' affinities 0.3 and 0.4 eV off on average, and up to 0.9 and 1.2; the surface energy is untested."}, "notes": ["The band edges are the crystal's own, and leave out the face's states in the gap.", "The cut breaks 9.6 Sm–Cl (2.77 to 3.22 Å) and 1.9 Sm–S (2.79 Å) bonds per nm², for the two new faces together.", "The band edges leave out the 4f levels of Sm, which may really lie in the gap and set the ionisation energy or the affinity.", "The slab is bare and stoichiometric. A learned potential (PET-OMat) chose its cut and starting positions, from which r²SCAN relaxed it, with its middle held. A reconstruction may have been missed.", "The remaining notes are on the crystal's structure and ground state.", "Sm is calculated as trivalent, with its 4f electrons held in the core, so their moment and levels are left out. Its PAW file is pslibrary's, regenerated with an added f projector that was set by agreement with VASP.", "Sm's empty 4f level may really lie below the conduction band, and narrow the gap.", "The gap in r²SCAN is usually too narrow, unless a real 4f level lies inside it."], "caution": "Some of these results are doubtful; see the notes after them.", "structure": {"cell": {"a": 15.259, "b": 6.429, "c": 7.032, "beta": 98.06}, "sites": [["Sm", "8f", 0.1073, 0.2072, 0.0778], ["S", "4e", 0, 0.9347, 0.25], ["Cl", "8f", 0.0885, 0.3952, 0.4245], ["Cl", "8f", 0.2202, 0.0804, 0.8198]], "relaxed_in": "r²SCAN", "starting_structure": "a measured one from the Crystallography Open Database", "slab": {"atoms": 84, "thickness_A": 19.8, "surface_cell": {"a": 9.53, "b": 11.53, "gamma": 109.3}}}, "values": {"surface_energy_J_per_m2": 0.38, "ionisation_energy_eV": 7.48, "electron_affinity_eV": 3.57, "ionisation_energy_hse06_eV": 7.94, "electron_affinity_hse06_eV": 3.35, "gap_at_face_eV": 3.65, "filled_surface_states_above_valence_top_eV": 0.27, "tensile_surface_stress_averaged_over_directions_N_per_m": 0.2, "outer_atoms_move_out_from_slab_middle_A": {"Cl": {"least": 0.3, "greatest": 0.61}}}, "ground_state": {"method": "r²SCAN", "program": "our DFT code", "energy_above_hull_meV_per_atom": 2, "magnetic_order_without_4f_moments": "none"}, "notes_on_the_results": {"notes": ["Relaxing moves Cl atoms by up to 1.2 Å, so the values are of a face that has rearranged, and may no longer end as it was cut.", "Another cut of this face gives 0.35 J/m²."]}, "run_times": {"this_property": ["The learned potential PET-OMat, first guess at the structure, which DFT may not use (14 atoms): 10 s on 4 vCPUs (AMD EPYC).", "The learned potential PET-OMat, screening and relaxations of candidate slabs, 3 runs (at most 128 atoms): from 43 s (1 face) to 5.9 min (16 faces) on 16 vCPUs, summing to 8.1 min.", "Our DFT code, r²SCAN relaxation in a fixed cell, 8 runs (cell with vacuum): from 24 s (28 atoms, 9 k-points, 6 steps) to 69 s (84 atoms, 4 k-points, 6 steps) on 16 vCPUs (Intel Xeon), summing to 5.5 min.", "Our DFT code, r²SCAN single point, 6 runs: from 18 s (14 atoms, 48 k-points) to 52 s (28 atoms, 12 k-points, cell with vacuum) on 4 vCPUs (Intel Xeon), summing to 3.1 min.", "Our DFT code, r²SCAN single point, 9 runs (cell with vacuum): from 12 s (56 atoms, 4 k-points) to 2.5 min (84 atoms, 6 k-points) on 16 vCPUs, summing to 5.0 min.", "Our DFT code, r²SCAN single point with band energies, 4 runs (cell with vacuum): from 32 s (42 atoms, 9 k-points, bands at 20 k-points) to 2.2 min (84 atoms, 6 k-points, bands at 14 k-points) on 16 vCPUs (Intel Xeon), summing to 5.3 min.", "Our DFT code, r²SCAN single point with band energies, 2 runs (14 atoms, bands at 1 k-point): 15 s (18 k-points) and 19 s (30 k-points) on 4 vCPUs (Intel Xeon).", "Our DFT code, HSE06 single point with band energies (14 atoms, 18 k-points, bands at 6 k-points): 2.9 min on 16 vCPUs (Intel Xeon).", "Our DFT code, HSE06 single point, 2 runs (28 atoms, 4 k-points, cell with vacuum): 5.8 to 7.7 min each on 16 vCPUs (Intel Xeon).", "Our DFT code, HSE06 single point, 2 runs (56 atoms, 4 k-points, cell with vacuum): 34 to 44 min each on 32 vCPUs (Intel Xeon).", "Together these used 53 vCPU-hours.", "These runs were for 4 cuts of its faces together."]}}